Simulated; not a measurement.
{"formula": "Sr2Pd3Sb2As", "space_group": "Immm", "property": "orbital make-up of the electronic states", "method": {"name": "r²SCAN, with Löwdin's projections of the states", "program": "our DFT code", "known_error": "In our tests on 61 crystals, our DFT code and VASP agreed within 0.05 eV on a centre and 1 point on a share nine times in ten, but another choice of orbitals often changes a share by 10 to 60% of itself, and typically moves a centre by 0.1 eV, or by 0.3 for an early metal's d and 0.7 for a metal's p."}, "notes": ["Our DFT code projects the states on free atoms' orbitals, made orthogonal by Löwdin's method, and our own script averages over energy, so counts and shares are approximate.", "A shell's centre is the mean energy of the middle 80% of its filled states, over all its element's atoms, and its marks are the means around their 10% and 90% points. Its count includes its share of the bonds, so a formally empty shell has one too.", "Energies are from the Fermi level, and states are counted down to −12 eV, or −17 for Sb 5s, Sb 5p, As 4s and As 4p. A shell may have gaps between its marks, so its centre is a mean and needn't be a level. Weight in a distant band can pull a mark far out, and the centre too.", "Densities of states are of both spins, and are converged to about 5%, except beside narrow peaks and in dips. Those at the Fermi level are averaged over about 0.1 eV, so beside a steep edge they take in its tail.", "The rest of the states lies in shells that aren't named, such as most elements' outer s, or in no orbital, as between the atoms. Most metals' empty p shells aren't projected on, so their neighbours' counts and shares take in part of that weight.", "The empty d shell of Sr is projected on for the shares, and not for the counts.", "The d shell of Sr is wide enough to take in part of the neighbours' states, so its weight at the Fermi level can be too high.", "These states are calculated without spin–orbit coupling, which would split Sb 5p."], "values": {"filled_shells": {"Pd 4d": {"electrons_per_atom": 9.5, "centre_eV": -3.04, "lower_mark_eV": -4.6, "upper_mark_eV": -1.5}, "Sb 5s": {"electrons_per_atom": 1.6, "centre_eV": -9.8, "lower_mark_eV": -11.6, "upper_mark_eV": -4.3}, "Sb 5p": {"electrons_per_atom": 3.7, "centre_eV": -3.36, "lower_mark_eV": -5.4, "upper_mark_eV": -0.6}, "As 4s": {"electrons_per_atom": 1.7, "centre_eV": -11.15, "lower_mark_eV": -11.9, "upper_mark_eV": -6.7}, "As 4p": {"electrons_per_atom": 4.2, "centre_eV": -2.95, "lower_mark_eV": -5.1, "upper_mark_eV": -0.8}}, "states_at_the_fermi_level_per_eV_per_atom": 0.29, "mean_states_per_eV_per_atom_in_ranges_from_the_fermi_level": {"−1.5 to 0 eV": 0.56, "−0.3 to 0 eV": 0.31, "0 to 0.3 eV": 0.24, "0 to 1.5 eV": 0.31}, "shares_at_the_fermi_level_percent": {"Sb 5p": 34, "Pd 4d": 30, "Sr 4d": 16, "As 4p": 10, "Sb 5s": 3, "As 4s": 1, "the rest": 7}, "states_at_the_fermi_level_per_eV_per_atom_of_its_element": {"Sr 4d": 0.19, "Pd 4d": 0.23, "Sb 5s": 0.031, "Sb 5p": 0.4, "As 4s": 0.015, "As 4p": 0.23}}, "structure": {"cell": {"a": 4.528, "b": 4.508, "c": 37.097}, "sites": [["Sr", "4i", 0, 0, 0.1746], ["Sr", "4j", 0.5, 0, 0.0733], ["Pd", "2a", 0, 0, 0], ["Pd", "2c", 0.5, 0.5, 0], ["Pd", "4j", 0.5, 0, 0.2508], ["Pd", "4j", 0.5, 0, 0.3876], ["Sb", "4i", 0, 0, 0.2876], ["Sb", "4j", 0.5, 0, 0.4587], ["As", "4i", 0, 0, 0.3613]], "relaxed_in": "r²SCAN", "starting_structure": "a calculated one, made by putting other elements into a structure from the Materials Project or the Crystallography Open Database and relaxing it with the learned potential PET-OMat"}, "ground_state": {"method": "r²SCAN", "program": "our DFT code", "energy_above_hull_meV_per_atom": 1, "magnetic_order": "none"}, "notes_on_the_results": {"notes": ["Within 1.5 eV of the Fermi level the density of states, per eV and atom and averaged over about 0.1 eV, is highest (0.77) at −1.25 eV. Within 1.5 eV of the Fermi level it is lowest (0.21) at +0.35 eV."]}, "run_times": {"this_property": ["Our DFT code, r²SCAN single point with density of states, 2 runs (16 atoms, 8×8×8 k-mesh, 15×15×15 k-mesh for the density of states): 2.6 to 2.8 min each on 16 vCPUs (AMD EPYC).", "Of these, the runs added for the analysis of the shells (methods run: r²SCAN) used 42 vCPU-minutes.", "Of these, the runs added for the analysis of the Fermi level (methods run: r²SCAN) used 45 vCPU-minutes.", "A calculation may also rest on runs that weren't added for it."]}}